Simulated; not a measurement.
{"formula": "LiLaBi2", "space_group": "P4/nmm", "property": "surface energy and work function", "of": {"face": "(1 0 2)", "termination": "LiLaBi, with Bi at 0.62 Å beneath it as cut"}, "method": {"name": "r²SCAN+rVV10 on a slab", "program": "dft", "known_error": "In our r²SCAN tests, work functions were 0.2 eV too low on average and up to 0.7 (37 faces of 16 crystals), and five elements' mean surface energies within 21% of measurement; compounds' are untested."}, "notes": ["The surface stress is rough: in our test on one face of a metal, it went from 0.8 to 1.9 N/m with the mesh and the thickness.", "The slab is bare and stoichiometric. A learned potential (PET-OMat) chose its cut and starting positions, from which r²SCAN+rVV10 relaxed it. A reconstruction may have been missed, and no other thickness was tried.", "The values leave out spin–orbit coupling."], "values": {"surface_energy_J_per_m2": 0.78, "work_function_eV": 3.62, "tensile_surface_stress_averaged_over_directions_N_per_m": 0.4, "outer_atoms_move_out_from_slab_middle_A": {"La": -0.34, "Li": 0.11, "Bi": 0.09}}, "structure": {"origin_choice": 2, "cell": {"a": 4.498, "c": 11.16}, "sites": [["Li", "2a", 0.75, 0.25, 0], ["La", "2c", 0.25, 0.25, 0.2583], ["Bi", "2b", 0.75, 0.25, 0.5], ["Bi", "2c", 0.25, 0.25, 0.8412]], "relaxed_in": "r²SCAN+rVV10", "starting_structure": "a calculated one from the Materials Project", "slab": {"atoms": 24, "thickness_A": 10.5, "surface_cell": {"a": 4.5, "b": 14.34, "gamma": 90.0}}}, "ground_state": {"method": "r²SCAN+rVV10", "program": "dft", "energy_above_hull_meV_per_atom": 0, "magnetic_order": "none"}, "notes_on_the_results": {"notes": ["The cut breaks 9.3 La–Bi (3.37 to 3.51 Å), 9.3 Li–La (3.66 Å), 3.1 Bi–Bi (3.18 Å), 3.1 Li–Bi (2.86 Å) and 3.1 Li–Li (3.18 Å) bonds per nm², for the two new faces together."]}, "run_times": {"this_property": ["The learned potential PET-OMat, first guess at the structure, which DFT may not use (8 atoms): 13 s on 4 vCPUs (Intel Xeon).", "The learned potential PET-OMat, screening and relaxations of candidate slabs, 3 runs (at most 112 atoms): from 25 s (1 face) to 3.0 min (12 faces) on 16 vCPUs, summing to 4.0 min.", "r²SCAN+rVV10 relaxation in a fixed cell (24 atoms, 27 k-points, cell with vacuum, 6 steps): 52 s on 16 vCPUs (AMD EPYC).", "r²SCAN+rVV10 single point, 2 runs: 65 s (8 atoms, 988 k-points) and 74 s (24 atoms, 52 k-points, cell with vacuum) on 4 vCPUs.", "r²SCAN+rVV10 relaxation in a fixed cell, 3 runs (cell with vacuum): from 9 s (8 atoms, 81 k-points, 4 steps) to 43 s (24 atoms, 36 k-points, 7 steps) on 16 vCPUs (AMD EPYC), summing to 72 s.", "r²SCAN+rVV10 single point (8 atoms, 169 k-points, cell with vacuum): 22 s on 4 vCPUs (Intel Xeon).", "r²SCAN+rVV10 single point, 5 runs: from 10 s (8 atoms, 1,014 k-points) to 26 s (24 atoms, 65 k-points, cell with vacuum) on 16 vCPUs (AMD EPYC), summing to 86 s.", "r²SCAN+rVV10 single point with band energies (16 atoms, 91 k-points, bands at 26 k-points, cell with vacuum): 29 s on 16 vCPUs (Intel Xeon).", "Together these used 2.3 vCPU-hours.", "These runs were for 4 cuts of its faces together."]}}